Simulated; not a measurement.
{"formula": "MnGaGe", "space_group": "P4/nmm", "property": "dilute substitutional solute", "of": {"solute": "Pd"}, "method": {"name": "r²SCAN supercell, relaxed in a fixed cell and corrected for its strain", "program": "dft", "known_error": "In pure non-magnetic metals, plain r²SCAN missed 22 measured heats of solution by 0.13 eV on average and up to 0.5, 32 changes of volume by 0.6 Å³ and up to 3.8, with transition metals' the worst, and 18 bindings with a vacancy by 0.07 eV and up to 0.2, and all three heats at saturation were 0.3 to 0.7 eV too high; no compound was checked; no magnet was checked in this functional."}, "notes": ["One atom of Pd took the place of one of Mn or Ge or Ga in an antiferromagnetic supercell of 48 atoms that repeats every 10.0 Å, and the atoms were relaxed in the fixed cell. Each of three unlike sites was calculated.", "The remaining notes are on the crystal's structure and ground state.", "r²SCAN can give a metal moments that are too large, or that the real one lacks, and can choose the wrong order.", "r²SCAN's large moments on Mn made several metals' volumes over 5% too large in our tests."], "values": {"replaces": "Mn", "heat_of_solution_from_its_element_eV": -0.71, "chemical_potential_of_the_replaced_atom_for_that_heat_from_its_element_eV": -0.4, "heat_of_solution_at_saturation_eV": 0.53, "change_of_volume_Å3_per_solute_atom": 0.6}, "structure": {"origin_choice": 2, "cell": {"a": 4.055, "c": 5.904}, "sites": [["Mn", "2a", 0.75, 0.25, 0], ["Ga", "2c", 0.25, 0.25, 0.2995], ["Ge", "2c", 0.25, 0.25, 0.7227]], "relaxed_in": "r²SCAN", "starting_structure": "a calculated one from the Materials Project"}, "ground_state": {"method": "r²SCAN", "program": "dft", "energy_above_hull_meV_per_atom": 41, "magnetic_order": "antiferromagnetic"}, "notes_on_the_results": {"notes": ["Its heat of solution on Mn is −0.71 eV, counted from fcc Pd (space group Fm-3m, ferromagnetic in r²SCAN, unlike the real metal; the moments lower that metal by about 10 meV per Pd atom), so dissolving it gives off heat. By these energies the host lies above a mixture of other phases, and so can't grow in equilibrium. The conditions that those would set stand in for its growth, and of them the one that favours the solute most is taken, with a chemical potential, counted from the element at 0 K, of −0.40 eV for Mn, in equilibrium with solid MnGa from the Materials Project and solid MnGa₄ from the Materials Project. The heat would be −0.32 eV on Ge and −0.30 eV on Ga, in the growth that favours each. So those differences needn't be site preferences. The Pd prefers the site of Mn to that of Ge by 0.39 eV where the host is grown poorest in Mn or Ge, and the site of Mn to that of Ge by 0.30 eV where it is poorest in Ga. At saturation the heat on Mn is 0.53 eV, with chemical potentials, counted from the elements at 0 K, of −1.15 eV for Pd and −0.31 eV for Mn, in equilibrium with solid MnGa from the Materials Project and solid PdGa from the Materials Project. The higher the heat at saturation, the less dissolves. The host lies 41 meV per atom above its competing phases of other formulas, and is taken as level with them for the chemical potentials, which is a convention: setting them by the host and some of those phases could move a heat by many times that much.", "With the Pd on Mn, relaxing moves the nearest atoms: 4 Ge by 0.07 Å outwards; 4 Ga by under 0.01 Å; 4 Mn by under 0.01 Å. The Pd stays on the site, and as nearest neighbours has 4 Ge at 2.68 Å, 4 Ga at 2.69 Å and 4 Mn at 2.87 Å. By the cell's stress and the host's bulk modulus, each atom of Pd would swell the crystal by 0.6 Å³, or 4% of a mean atom's volume. The Pd itself has next to no moment. The cell has a net moment of 2.71 μB.", "On Ge the Pd would change the volume by +0.0 Å³, and has 5 Ga at 2.48 to 2.64 Å and 4 Mn at 2.68 Å. On Ga it would change the volume by −1.7 Å³, and has 5 Ge at 2.51 to 2.76 Å and 4 Mn at 2.74 Å.", "No site between the atoms was calculated. Each cell was relaxed again after the Pd had been pushed 0.3 Å off its place, so that no symmetry could hold it. That gained no more than 0.02 eV. A lower form may still have been missed. Zero-point motion and the entropy of vibrations are left out."]}, "run_times": {"this_property": ["Choice of a supercell: 3 s on 16 vCPUs (AMD EPYC).", "r²SCAN single point (6 atoms, 1,536 k-points, spin-polarised): 45 s on 4 vCPUs (AMD EPYC).", "r²SCAN single point, 2 runs (6 atoms, 1,536 k-points, spin-polarised): 36 to 40 s each on 4 vCPUs (AMD EPYC).", "r²SCAN single point, 9 runs (48 atoms, spin-polarised): from 34 s (3×3×3 k-mesh) to 4.3 min (192 k-points) on 16 vCPUs (AMD EPYC), summing to 16 min.", "r²SCAN relaxation in a fixed cell, 9 runs (48 atoms, 3×3×3 k-mesh, spin-polarised): from 51 s (4 steps) to 2.7 min (5 steps) on 16 vCPUs (AMD EPYC), summing to 15 min.", "Together these used 8.2 vCPU-hours.", "Its runs, timed or not, include those on the perfect crystal, but not any shared ones behind its elements' energies and its competing phases."]}}